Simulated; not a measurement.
{"formula": "Mn6Co5Pt", "space_group": "Immm", "property": "magnetic ground state among collinear orders", "method": {"name": "r²SCAN", "program": "dft", "known_error": "On metals of V to Ni other than oxides and halides in our tests, it told rightly whether a magnet has a net moment or is an antiferromagnet in 82 of 96, made strong magnets' net moments 14% too large on average, and gave moments to 13 of 22 that have no magnetic order. Its competing phases and elements may have used any of our builds. Put on one zero, their energies agreed within 0.13 meV per atom in nine of ten, but about one magnetic run in fifty ended in another state."}, "notes": ["The moments are spins alone, and a site's is that within a sphere whose radius is about 0.4 of its atom's shortest bond.", "A label such as Mn1 counts that element's sites, in the structure's order.", "The values with spin–orbit coupling rest on a further run, with no atom moved and the spins started along c. All the others leave it out.", "The polarisation is averaged over about 0.1 eV.", "Moments that are too large can reverse the polarisation's sign, as they do in iron.", "r²SCAN puts the magnetic metals Cr, Fe and Co too low in energy beside many of their compounds, so one that has been made can seem unstable, most of all where that element is among its competing phases.", "In our tests r²SCAN made most magnetic metals' net moments too large, a few by over half. A weak moment can be several times too large, and even a large one may not be real.", "r²SCAN's large moments on Mn made several metals' volumes over 5% too large in our tests."], "caution": "Some of these results are doubtful; see the notes after them.", "structure": {"cell": {"a": 4.09, "b": 5.802, "c": 12.247}, "sites": [["Mn", "4g", 0, 0.2357, 0], ["Mn", "8l", 0, 0.257, 0.3283], ["Co", "2b", 0, 0.5, 0.5], ["Co", "4i", 0, 0, 0.1674], ["Co", "4j", 0.5, 0, 0.3349], ["Pt", "2c", 0.5, 0.5, 0]], "relaxed_in": "r²SCAN", "starting_structure": "a calculated one from the Alexandria database"}, "values": {"magnetic_order": "ferromagnetic", "kind_of_order_is_decided_in_this_method": true, "net_moment_μB_per_formula_unit": 25.26, "magnetisation_T": 2.03, "site_moments_μB": {"Mn1": 3.22, "Mn2": 3.18, "Co1": 1.31, "Co2": 1.28, "Co3": 1.28, "Pt": 0.31}, "spin_polarisation_at_fermi_level_percent": 82, "with_spin_orbit": {"sizes_of_spin_moments_μB": {"Mn": 3.19, "Co": 1.29, "Pt": 0.29}, "net_spin_moment_μB_per_formula_unit": 25.26}, "without_it_on_the_same_k_points": {"sizes_of_spin_moments_μB": {"Mn": 3.2, "Co": 1.28, "Pt": 0.3}, "net_spin_moment_μB_per_formula_unit": 25.26}, "list_of_orders": [{"order": "parallel spins", "energy_meV_per_magnetic_atom": 0}, {"order": "spins opposed in all of the Co3–Mn2 pairs at 2.45 Å, none of the Co1–Mn1 pairs at 2.46 Å, none of the Co2–Mn1 pairs at 2.46 Å and none of the Mn1–Mn1 pairs at 2.73 Å", "energy_meV_per_magnetic_atom": 47}, {"order": "spins opposed in none of the Co3–Mn2 pairs at 2.45 Å, half of the Co1–Mn1 pairs at 2.46 Å, none of the Co2–Mn1 pairs at 2.46 Å and none of the Mn1–Mn1 pairs at 2.73 Å", "energy_meV_per_magnetic_atom": 77}]}, "ground_state": {"method": "r²SCAN", "program": "dft", "energy_above_hull_meV_per_atom": 70}, "notes_on_the_results": {"notes": ["By their coarse meshes of k-points, the list's energies can be several meV off.", "This is the lowest state found from 37 collinear starts. The list's distances and energies, per Mn or Co atom, are from rougher runs with fewer k-points, on the structure relaxed from parallel spins. With the two compared states relaxed and with the full k-points, the best other state lies 30 meV per Mn or Co atom higher. The list leaves out further states, from +122 up.", "The best other state, which lay at +47 meV per Mn or Co atom in the rougher runs, has relaxed into a structure that differs from the ground state's by a strain of up to 3.6% and shifts of up to 0.05 Å. A start with parallel spins that is relaxed from there reaches no clearly lower form."]}}